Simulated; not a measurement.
{"material": "amorphous Sb₁₄Sn₁₀Te₇₆", "nominal_atomic_percent": {"Sb": 14.0, "Sn": 10.0, "Te": 76.0}, "how_its_cells_were_made": "A learned potential (a NEP) cooled 6 melts of about 100 atoms (starting temperature 1200 K) at 0.7 to 2.1 K/ps, under 0.3 GPa, and another, PET-MAD, annealed them. VASP, in r²SCAN+rVV10 without spin, then relaxed each glass's atoms and volume at 0 K. The melts were cooled under a load, which was chosen to bring six trial glasses near their measured densities. So fast a quench leaves more disorder than a real glass has, and the composition may really crystallise or unmix.", "cell": "Number 3 of 6. One cell's values scatter about the glass's.", "atoms_in_the_cell": {"Sb": 14, "Sn": 10, "Te": 76}, "structure": {"method": "A learned potential's quench, last relaxed in r²SCAN+rVV10 by our DFT code.", "cubic_cell_side_angstrom": 15.186, "positions_angstrom": {"Sb": [[5.62, 13.23, 13.97], [0.97, 7.49, 7.65], [0.25, 5.62, 0.71], [15.0, 7.07, 11.26], [2.2, 1.66, 12.72], [9.44, 13.87, 2.9], [11.35, 13.85, 6.6], [12.19, 7.55, 11.71], [6.53, 3.48, 14.49], [5.59, 13.54, 9.81], [12.39, 2.35, 8.71], [0.31, 0.31, 7.27], [6.61, 6.91, 2.95], [13.46, 14.03, 10.64]], "Sn": [[3.14, 4.7, 3.23], [11.62, 10.65, 15.06], [0.46, 9.35, 2.97], [7.84, 3.48, 5.11], [3.65, 13.45, 5.67], [4.14, 1.78, 7.61], [2.11, 1.61, 3.96], [11.7, 5.15, 5.07], [12.47, 10.23, 8.39], [3.38, 5.47, 13.18]], "Te": [[6.98, 1.2, 7.91], [0.97, 0.08, 0.01], [11.55, 0.55, 2.36], [3.91, 3.13, 10.66], [14.44, 5.54, 8.92], [2.89, 14.4, 8.42], [8.34, 9.94, 9.99], [11.44, 4.84, 2.24], [2.87, 6.19, 9.43], [3.33, 10.44, 14.22], [5.73, 9.18, 11.06], [3.45, 14.99, 1.27], [14.73, 1.39, 10.24], [5.55, 6.86, 8.95], [0.61, 11.69, 1.08], [0.49, 6.24, 3.85], [12.28, 7.81, 5.88], [9.34, 7.27, 0.63], [0.46, 12.82, 12.32], [7.96, 3.09, 9.86], [10.4, 9.26, 2.44], [8.77, 9.16, 13.86], [15.01, 2.21, 1.54], [15.15, 8.17, 14.68], [10.75, 0.1, 9.42], [6.14, 4.16, 2.24], [10.28, 1.28, 12.09], [14.33, 3.89, 4.94], [12.49, 7.4, 14.51], [7.16, 10.0, 4.59], [0.18, 9.41, 9.57], [6.18, 6.09, 13.45], [12.86, 7.98, 2.89], [12.99, 1.36, 6.09], [14.85, 10.56, 5.48], [9.7, 2.66, 2.27], [8.61, 6.35, 4.8], [7.48, 12.71, 11.87], [0.22, 4.26, 13.15], [11.41, 11.29, 10.96], [4.79, 1.0, 4.85], [5.58, 4.73, 6.83], [2.99, 8.48, 12.26], [3.25, 12.31, 2.44], [5.13, 9.15, 0.71], [6.21, 1.92, 11.68], [13.22, 12.62, 1.56], [10.99, 7.35, 8.41], [11.73, 11.89, 4.4], [2.96, 6.49, 0.87], [5.69, 10.38, 7.01], [10.1, 3.85, 7.0], [3.38, 9.53, 3.78], [9.93, 12.98, 14.62], [13.49, 2.58, 14.39], [14.2, 12.88, 8.13], [8.43, 8.24, 7.75], [3.51, 14.26, 12.25], [6.75, 12.99, 7.19], [7.1, 0.34, 2.08], [11.77, 4.79, 11.31], [2.4, 10.35, 6.3], [7.4, 0.24, 14.52], [9.53, 3.98, 14.31], [9.02, 15.12, 5.41], [6.33, 12.29, 3.25], [4.1, 11.09, 9.76], [1.7, 3.04, 6.68], [10.06, 11.3, 6.76], [9.06, 5.33, 11.9], [11.83, 14.85, 13.69], [13.63, 10.84, 12.61], [7.4, 10.82, 0.69], [4.48, 6.66, 5.04], [0.85, 14.27, 4.71], [3.61, 2.86, 14.86]]}}, "density": {"method": "The volume that VASP's r²SCAN+rVV10 gave after the learned potential's quench.", "known_error": "It was about 4% under the measured density in 32 chalcogenide glasses and films.", "g_per_cm3": 5.97}, "thermal_conductivity": {"method": "Calculated by the harmonic theory of Allen and Feldman, in r²SCAN+rVV10 without spin, by our plane-wave PAW DFT code. That relaxed the cell's atoms again at its volume, to 0.003 eV/Å, and found its force constants by perturbation theory, at 300 eV and Γ. They were interpolated to 4×4×4 wavevectors. The long-ranged forces of the Born charges are left out in this cell, where the filled and empty levels at that k-point, which may be a defect's, lie within 0.5 eV, and the levels there are smeared by 0.05 eV. A mode's diffusivity sums its couplings to the others by the heat flux, and we gave that sum's delta function a Gaussian's standard deviation of 0.25 meV, which is four spacings of the lower half of the modes. The modes have Bose–Einstein statistics, and the structure is frozen at every temperature. Anharmonicity, the long free paths of sound waves, any electrons' heat and a film's interfaces are left out.", "known_error": "It usually reads low, and it failed its check on changes. For about 35 chalcogenide glasses and films at room temperature, it gave a median of about 0.75 of the measured value, and 0.6 to 1.15 for eight in ten. Most bulk selenides read about 0.7, as did Ge₂Sb₂Te₅, the best-measured film, while one laboratory's films and two Te-rich glasses mostly read high. It followed the changes among bulk Ge–Ga–Se glasses, but among like tellurides it did worse than assuming none. Other temperatures are unchecked, and many such glasses soften or crystallise below 600 K.", "at_300_k_w_per_m_k": 0.165, "along_x_y_and_z_at_300_k_w_per_m_k": [0.166, 0.166, 0.164], "by_temperature_w_per_m_k": {"100 K": 0.156, "150 K": 0.162, "200 K": 0.164, "250 K": 0.165, "300 K": 0.165, "400 K": 0.166, "500 K": 0.166, "600 K": 0.166}}, "notes_on_the_results": {"remarks": ["3 of the 6 melts showed Bragg peaks at first, and ended amorphous only when cooled again, faster."]}, "run_times": ["r²SCAN+rVV10 relaxation, perturbation theory and Allen–Feldman sums in our DFT code (100 atoms): 3,218 s on 16 vCPUs (AMD EPYC)."]}